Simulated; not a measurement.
{"formula": "Li3In2", "space_group": "R-3m", "property": "surface energy and work function", "of": {"face": "(0 1 -1 2)", "terminations": ["Li, with Li at 0.69 Å and In at 1.48 Å beneath it as cut", "Li, with In at 0.79 Å beneath it as cut"]}, "method": {"name": "r²SCAN on a slab", "program": "dft", "known_error": "In our r²SCAN tests, work functions were 0.2 eV too low on average and up to 0.7 (37 faces of 16 crystals), and five elements' mean surface energies within 21% of measurement; compounds' are untested."}, "notes": ["The surface stress is rough: in our test on one face of a metal, it went from 0.8 to 1.9 N/m with the mesh and the thickness.", "The cut breaks 37.8 Li–In (2.85 to 3.38 Å), 15.1 Li–Li (2.82 to 2.92 Å) and 3.8 In–In (2.97 Å) bonds per nm², for the two new faces together.", "The slab's two sides differ, so its energy and stress are their means, and any pair of numbers is in the order of the terminations.", "The slab is bare and stoichiometric. A learned potential (PET-OMat) chose its cut and starting positions, from which r²SCAN relaxed it, with its middle held. A reconstruction may have been missed, and no other thickness was tried."], "values": {"mean_surface_energy_J_per_m2": 0.69, "work_function_eV": [3.02, 3.36], "mean_tensile_surface_stress_averaged_over_directions_N_per_m": 0.2, "outer_atoms_move_out_from_slab_middle_A": [{"Li": -0.3}, {"Li": -0.02}]}, "structure": {"cell": {"a": 4.732, "c": 14.652}, "sites": [["Li", "3a", 0, 0, 0], ["Li", "6c", 0, 0, 0.4037], ["In", "6c", 0, 0, 0.2065]], "relaxed_in": "r²SCAN", "starting_structure": "a measured one from the Crystallography Open Database", "slab": {"atoms": 20, "thickness_A": 14.3, "surface_cell": {"a": 4.73, "b": 5.6, "gamma": 90.0}}}, "ground_state": {"method": "r²SCAN", "program": "dft", "energy_above_hull_meV_per_atom": 0, "magnetic_order": "none"}, "notes_on_the_results": {"notes": ["Another cut of this face gives 0.67 J/m²."]}, "run_times": {"this_property": ["The learned potential PET-OMat, first guess at the structure, which DFT may not use (5 atoms): 10 s on 4 vCPUs (Intel Xeon).", "The learned potential PET-OMat, screening and relaxations of candidate slabs, 3 runs (at most 112 atoms): from 36 s (1 face) to 1.7 min (15 faces) on 16 vCPUs, summing to 3.0 min.", "r²SCAN relaxation in a fixed cell, 5 runs (cell with vacuum): from 8 s (15 atoms, 64 k-points, 4 steps) to 39 s (40 atoms, 28 k-points, 4 steps) on 16 vCPUs (Intel Xeon), summing to 2.2 min.", "r²SCAN single point, 4 runs: from 33 s (5 atoms, 2,016 k-points) to 76 s (5 atoms, 2,280 k-points) on 4 vCPUs (Intel Xeon), summing to 3.7 min.", "r²SCAN single point, 6 runs: from 23 s (20 atoms, 144 k-points, cell with vacuum) to 35 s (40 atoms, 60 k-points, cell with vacuum) on 16 vCPUs (Intel Xeon), summing to 3.0 min.", "Together these used 2.4 vCPU-hours.", "These runs were for 5 cuts of its faces together."]}}